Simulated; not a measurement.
{"formula": "In2GaSn3", "space_group": "Cmmm", "property": "orbital make-up of the electronic states", "method": {"name": "r²SCAN, with Löwdin's projections of the states", "program": "our DFT code", "known_error": "In our tests on 61 crystals, our DFT code and VASP agreed within 0.05 eV on a centre and 1 point on a share nine times in ten, but another choice of orbitals often changes a share by 10 to 60% of itself, and typically moves a centre by 0.1 eV, or by 0.3 for an early metal's d and 0.7 for a metal's p."}, "notes": ["Our DFT code projects the states on free atoms' orbitals, made orthogonal by Löwdin's method, and our own script averages over energy, so counts and shares are approximate.", "A shell's centre is the mean energy of the middle 80% of its filled states, over all its element's atoms, and its marks are the means around their 10% and 90% points. Its count includes its share of the bonds, so a formally empty shell has one too.", "Energies are from the Fermi level, and states are counted down to −17 eV. A shell may have gaps between its marks, so its centre is a mean and needn't be a level. Weight in a distant band can pull a mark far out, and the centre too.", "Densities of states are of both spins, and are converged to about 5%, except beside narrow peaks and in dips. Those at the Fermi level are averaged over about 0.1 eV, so beside a steep edge they take in its tail.", "The rest of the states lies in shells that aren't named, such as most elements' outer s, or in no orbital, as between the atoms.", "These states are calculated without spin–orbit coupling, which would split In 5p and Sn 5p.", "The remaining notes are on the crystal's structure and ground state.", "r²SCAN puts grey tin, the reference for Sn, about 0.1 eV per atom too far below white tin, the metal (against the real difference in Mehl et al., arXiv:2010.07168). So a metal's formation energy can be about 0.1 eV too high for each Sn atom, as our fit to measured intermetallics also finds, with a wide scatter. That changes its energy above the hull only where elemental Sn is a competing phase."], "structure": {"cell": {"a": 5.335, "b": 16.163, "c": 3.562}, "sites": [["In", "4i", 0, 0.3188, 0], ["Ga", "2a", 0, 0, 0], ["Sn", "2c", 0.5, 0, 0.5], ["Sn", "4j", 0, 0.1433, 0.5]], "relaxed_in": "r²SCAN", "starting_structure": "a calculated one from the Alexandria database"}, "values": {"filled_shells": {"In 5s": {"electrons_per_atom": 1.4, "centre_eV": -4.33, "lower_mark_eV": -8.3, "upper_mark_eV": -1.0}, "In 5p": {"electrons_per_atom": 1.6, "centre_eV": -4.04, "lower_mark_eV": -9.1, "upper_mark_eV": -0.6}, "Ga 4s": {"electrons_per_atom": 1.4, "centre_eV": -5.37, "lower_mark_eV": -9.8, "upper_mark_eV": -1.3}, "Ga 4p": {"electrons_per_atom": 1.8, "centre_eV": -4.2, "lower_mark_eV": -9.1, "upper_mark_eV": -0.7}, "Sn 5s": {"electrons_per_atom": 1.6, "centre_eV": -6.47, "lower_mark_eV": -9.8, "upper_mark_eV": -1.9}, "Sn 5p": {"electrons_per_atom": 2.3, "centre_eV": -3.16, "lower_mark_eV": -7.8, "upper_mark_eV": -0.5}}, "states_at_the_fermi_level_per_eV_per_atom": 0.48, "mean_states_per_eV_per_atom_in_ranges_from_the_fermi_level": {"−1.5 to 0 eV": 0.47, "−0.3 to 0 eV": 0.48, "0 to 0.3 eV": 0.46, "0 to 1.5 eV": 0.5}, "shares_at_the_fermi_level_percent": {"Sn 5p": 46, "In 5p": 20, "Ga 4p": 10, "In 5s": 10, "Sn 5s": 8, "Ga 4s": 4, "the rest": 3}, "states_at_the_fermi_level_per_eV_per_atom_of_its_element": {"In 5s": 0.14, "In 5p": 0.28, "Ga 4s": 0.11, "Ga 4p": 0.29, "Sn 5s": 0.077, "Sn 5p": 0.45}}, "ground_state": {"method": "r²SCAN", "program": "our DFT code", "energy_above_hull_meV_per_atom": 154, "magnetic_order": "none"}, "notes_on_the_results": {"notes": ["Within 1.5 eV of the Fermi level the density of states, per eV and atom and averaged over about 0.1 eV, is highest (0.54) at +0.85 eV. Within 1.5 eV of the Fermi level it is lowest (0.44) at −0.80 eV."]}, "run_times": {"this_property": ["Our DFT code, r²SCAN single point with density of states (6 atoms, 490 k-points, 3,042-point k-mesh for the density of states): 24 s on 16 vCPUs (AMD EPYC)."]}}